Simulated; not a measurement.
{"material": "P4/mbm Hf₃Si₂(100) on Fm-3m ErAs(100)", "family": "joints between two conductors", "design": {"substrate": "ErAs", "film": "Hf3Si2", "fit": 1}, "method": "One abrupt interface between two stoichiometric slabs in vacuum, at 0 K, with the film strained to the substrate. Indices are on the axes of each space group's standard setting. Each crystal was relaxed beforehand in r²SCAN+rVV10 in VASP. The learned potential PET-MAD ranked its faces and endings, and with D3 chose the arrangement, and but for magnetic metals and some other magnets set the film's thinning and inner displacements and each slab's far face, which DFT holds as they are. r²SCAN+rVV10 in our DFT code (PAW, 480 eV, dipole correction) relaxed up to 6 Å on each side of the interface, and the same atoms of each slab alone, for up to three pairs of endings. The values are those of the pair with the highest work of separation less the cost of its two cuts, which is the potential's less what the bare slabs gain in DFT.", "check_against_measurements": {"summary": "The works were compared with published values for 30 pairs. The 6 pairs of solid elements, whose values rest on estimated surface energies, were 0.27 J/m² off (root mean square), but the 24 of a metal on a carbide, nitride or boride, mostly measured as liquid drops and then raised by 28% (the median by which the solid metals' calculated surface energies exceed their liquids' measured surface tensions), were 1.3 J/m² too high on average, and their differences hardly beat predicting none (1.15 against 1.26 J/m²). The work functions of 41 faces, nearly all of elements, were 0.31 eV off, and 0.11 eV too low on average. Works between other compounds, and the distance, are unchecked. About a fifth of the library was added after this comparison: most of its magnets, ordered alloys and semimetals, every crystal of over 24 atoms, and those with Pr, Nd or a noble gas.", "properties": {"work of separation": {"bar": "missed, with an error in a change of 1.18 J/m², against a bar of 0.45 and 1.44 for predicting no change", "least_change_taken_as_resolved": "1.45 J/m²"}, "contact potential": {"bar": "missed, with an error in a change of 0.41 eV, against a bar of 0.30 and 0.82 for predicting no change", "least_change_taken_as_resolved": "0.45 eV"}}}, "known_limit": "Where our DFT code holds a lanthanide's 4f shell in the core, it uses pslibrary's PAW files with an added f projector. That projector was set by agreement with VASP, so a repeat in VASP isn't wholly independent.", "warnings": ["The 4f electrons of Er are held in the core, as for a trivalent atom, by pslibrary's PAW files with an added f projector that was set by agreement with VASP.", "Nothing tests how far the two crystals would react in time, or whether this interface could be grown. Other faces, endings or oxygen contents can give very different values."], "caution": "Some of these results are doubtful; see the notes after them.", "substrate": {"formula": "ErAs", "space_group": "Fm-3m", "lattice_lengths_A": [5.739, 5.739, 5.739], "face": "(100)", "cells_in_the_ending": 1, "outer_planes_before_relaxing": "ErAs, ErAs at 2.9 Å", "on_the_relaxed_bare_face": "each element's outermost atom lies at a depth of 0.0 Å for As and 0.2 Å for Er", "bare_work_function_eV": 4.1}, "film": {"formula": "Hf3Si2", "space_group": "P4/mbm", "lattice_lengths_A": [6.986, 6.986, 3.644], "face": "(100)", "cells_in_the_ending": 1, "outer_planes_before_relaxing": "Hf, Si at 0.9 Å, Hf at 1.2 Å, Hf at 2.3 Å", "on_the_relaxed_bare_face": "each element's outermost atom lies at a depth of 0.0 Å for Hf and 0.7 Å for Si", "note": "The lattice lengths are the unstrained crystal's, and the bare levels the strained film's.", "bare_work_function_eV": 3.5}, "fit": "5 cells of Hf₃Si₂(100) on 8 of ErAs(100), with [01-1] along [011], in 131.7 Å² and 180 atoms; the film is strained by +3.9% and −0.4% in the plane and −0.4% along its normal", "values": {"work_of_separation_J_per_m2": 1.75, "shortest_distance_across_A": 2.53, "contact_potential_eV": -0.6}, "standard_errors": {}, "definitions": {"work_of_separation_J_per_m2": "The energy to part the interface into two relaxed slabs, with the film still strained.", "shortest_distance_across_A": "The shortest distance between an atom of the substrate and one of the film.", "contact_potential_eV": "The film's work function less the substrate's, on the bare faces that join."}, "search": ["the learned potential PET-MAD, with D3's dispersion, relaxed 30 placings of 3 pairs of endings, and has a work of separation of 1.78 J/m² for this one", "ErAs ends, before relaxing and in one cell of its face, in ErAs, ErAs at 2.9 Å", "Hf₃Si₂ ends, before relaxing and in one cell of its face, in Hf, Si at 0.9 Å, Hf at 1.2 Å, Hf at 2.3 Å", "the potential has no spin, and was given Y in place of Er"], "other_endings": ["in the same DFT with Hf₃Si₂ ending in Hf, Si at 0.3 Å, Hf at 1.2 Å, Si at 2.1 Å, which ranks 0.10 J/m² behind: contact potential −0.15 eV and work of separation 1.80 J/m², with a bare work function of 3.94 eV for Hf₃Si₂ and Si–As nearest across (its joined cell's furthest atom, of As, moved 0.79 Å)", "in the same DFT with Hf₃Si₂ ending in Si, Hf at 0.3 Å, Hf at 1.4 Å, Si at 1.8 Å, which ranks 0.45 J/m² behind: contact potential +0.10 eV and work of separation 1.30 J/m², with a bare work function of 4.20 eV for Hf₃Si₂ and Si–As nearest across (its joined cell's furthest atom, of As, moved 0.45 Å)"], "bonding": "shortest distance across 2.53 Å (Hf–As, the film's atom first); contacts within 1.17 times their covalent radii and 0.7 Å of both atoms' shortest: Hf–As 10.6 per nm² at 2.53–3.34 Å, Si–As 0.8 per nm² at 2.53 Å, Si–Er 3.0 per nm² at 2.95–3.42 Å, Hf–Er 8.4 per nm² at 3.00–3.97 Å", "structure": {"cell_A": [[8.116, 0.0, 0.0], [0.0, 16.231, 0.0], [0.0, 0.0, 40.32]], "symbols": "Er As Er As Er As Er As Er As Er As Er As Er As Er As Er As Er As Er As Er As Er As Er As Er As Er As Er As Er As Er As Er As Er As Er As Er As Er As Er As Er As Er As Er As Er As Er As Er As Er As Er As Er As Er As Er As Er As Er As Er As Si Hf Hf Si Hf Si Hf Hf Si Hf Si Hf Hf Si Hf Si Hf Hf Si Hf Si Hf Hf Si Hf Si Hf Hf Si Hf Si Hf Hf Si Hf Si Hf Hf Si Hf Si Hf Hf Si Hf Si Hf Hf Si Hf Si Hf Hf Si Hf Si Hf Hf Si Hf Si Hf Hf Si Hf Si Hf Hf Si Hf Si Hf Hf Si Hf Si Hf Hf Si Hf Si Hf Hf Si Hf Si Hf Hf Si Hf Si Hf Hf Si Hf Si Hf Hf Si Hf", "substrate_atoms": 80, "positions_from_the_learned_potential_A": [[8.11, 0.0, 6.91], [2.03, 2.03, 6.76], [2.03, 2.03, 9.71], [8.11, 0.0, 9.74], [0.0, 0.0, 12.64], [2.03, 2.03, 12.64], [2.08, 2.05, 15.47], [0.04, 16.23, 15.47], [0.27, 0.07, 18.21], [2.16, 2.09, 19.26], [8.11, 4.06, 6.91], [2.03, 6.09, 6.76], [2.03, 6.09, 9.71], [8.11, 4.06, 9.74], [0.0, 4.06, 12.64], [2.03, 6.09, 12.64], [2.03, 6.08, 15.44], [0.01, 4.04, 15.53], [8.11, 4.21, 18.34], [2.03, 6.07, 18.18], [8.11, 8.12, 6.91], [2.03, 10.15, 6.76], [2.03, 10.15, 9.71], [8.11, 8.12, 9.74], [0.0, 8.12, 12.64], [2.03, 10.14, 12.64], [1.99, 10.14, 15.53], [8.09, 8.13, 15.62], [8.08, 8.18, 18.69], [2.07, 10.08, 18.41], [8.11, 12.18, 6.91], [2.03, 14.21, 6.76], [2.03, 14.2, 9.71], [8.11, 12.18, 9.74], [0.0, 12.17, 12.64], [2.03, 14.2, 12.64], [2.02, 14.19, 15.42], [8.1, 12.18, 15.7], [8.06, 12.03, 18.69], [1.78, 14.2, 19.45], [4.05, 0.0, 6.91], [6.08, 2.03, 6.76], [6.08, 2.03, 9.71], [4.05, 0.0, 9.74], [4.06, 0.0, 12.64], [6.09, 2.03, 12.64], [6.09, 2.01, 15.58], [4.02, 16.22, 15.69], [4.09, 16.22, 18.66], [6.3, 1.9, 18.54], [4.05, 4.06, 6.91], [6.08, 6.09, 6.76], [6.08, 6.09, 9.71], [4.05, 4.06, 9.74], [4.06, 4.06, 12.64], [6.09, 6.09, 12.64], [6.09, 6.09, 15.54], [4.07, 4.04, 15.63], [4.26, 4.07, 18.64], [6.1, 6.15, 18.51], [4.05, 8.12, 6.91], [6.08, 10.15, 6.76], [6.08, 10.15, 9.71], [4.05, 8.12, 9.74], [4.06, 8.12, 12.64], [6.09, 10.14, 12.64], [6.1, 10.15, 15.49], [4.07, 8.13, 15.45], [4.07, 7.98, 18.19], [5.8, 10.25, 19.21], [4.05, 12.18, 6.91], [6.08, 14.21, 6.76], [6.08, 14.2, 9.71], [4.05, 12.18, 9.74], [4.06, 12.17, 12.64], [6.09, 14.2, 12.64], [6.08, 14.21, 15.59], [4.05, 12.18, 15.53], [3.79, 12.25, 18.29], [6.06, 14.18, 18.52], [1.3, 14.46, 33.56], [3.81, 15.24, 33.16], [0.73, 0.54, 32.27], [4.46, 12.88, 31.96], [2.01, 14.1, 30.98], [7.69, 15.32, 30.2], [4.97, 14.66, 29.84], [1.7, 0.06, 28.76], [2.82, 13.71, 28.44], [6.89, 15.72, 27.57], [1.22, 14.5, 26.7], [3.95, 15.16, 26.36], [0.7, 0.57, 25.34], [4.49, 12.86, 24.99], [2.06, 14.14, 24.06], [7.76, 15.35, 23.27], [5.05, 14.65, 22.99], [1.73, 0.01, 21.64], [3.0, 13.67, 21.5], [6.75, 15.69, 20.74], [2.93, 1.48, 33.56], [5.43, 2.25, 33.16], [2.36, 3.79, 32.27], [6.08, 16.13, 31.96], [3.64, 1.12, 30.98], [1.2, 2.34, 30.2], [6.59, 1.67, 29.84], [3.32, 3.31, 28.76], [4.44, 0.72, 28.44], [0.4, 2.74, 27.57], [2.85, 1.51, 26.7], [5.57, 2.18, 26.36], [2.32, 3.79, 25.27], [6.1, 16.1, 25.03], [3.59, 1.1, 24.08], [1.14, 2.26, 23.19], [6.49, 1.65, 23.04], [3.21, 3.28, 21.81], [4.43, 0.66, 21.54], [8.06, 2.34, 20.73], [4.55, 4.72, 33.56], [7.06, 5.5, 33.16], [3.98, 7.04, 32.27], [7.7, 3.14, 31.96], [5.26, 4.37, 30.98], [2.82, 5.59, 30.2], [0.1, 4.92, 29.84], [4.94, 6.55, 28.76], [6.07, 3.97, 28.44], [2.02, 5.98, 27.57], [4.47, 4.76, 26.7], [7.2, 5.42, 26.36], [3.94, 7.05, 25.3], [7.71, 3.16, 24.97], [5.25, 4.4, 24.09], [2.86, 5.59, 23.21], [0.07, 4.85, 22.8], [4.99, 6.54, 21.61], [5.89, 3.89, 21.48], [2.08, 6.19, 20.72], [6.17, 7.97, 33.56], [0.57, 8.74, 33.16], [5.6, 10.28, 32.27], [1.21, 6.39, 31.96], [6.88, 7.61, 30.98], [4.44, 8.83, 30.2], [1.72, 8.16, 29.84], [6.57, 9.8, 28.76], [7.69, 7.22, 28.44], [3.65, 9.23, 27.57], [6.09, 8.0, 26.7], [0.7, 8.67, 26.36], [5.58, 10.27, 25.31], [1.21, 6.36, 24.93], [6.87, 7.56, 24.06], [4.49, 8.81, 23.18], [1.72, 8.22, 22.94], [6.67, 9.77, 21.85], [7.74, 7.23, 21.48], [3.52, 9.44, 20.71], [7.79, 11.21, 33.56], [2.19, 11.99, 33.16], [7.23, 13.53, 32.27], [2.83, 9.64, 31.96], [0.39, 10.86, 30.98], [6.07, 12.08, 30.2], [3.35, 11.41, 29.84], [0.07, 13.04, 28.76], [1.2, 10.46, 28.44], [5.27, 12.48, 27.57], [7.72, 11.25, 26.7], [2.33, 11.91, 26.36], [7.23, 13.54, 25.32], [2.87, 9.63, 24.98], [0.41, 10.84, 24.16], [6.13, 12.04, 23.28], [3.36, 11.41, 22.92], [0.18, 13.06, 21.98], [1.14, 10.56, 21.55], [5.5, 12.64, 20.75]], "relaxed_positions_A": [[8.11, 0.0, 6.91], [2.03, 2.03, 6.76], [2.03, 2.03, 9.71], [8.11, 0.0, 9.74], [0.0, 0.0, 12.64], [2.03, 2.03, 12.64], [2.08, 2.05, 15.44], [0.04, 16.22, 15.45], [0.21, 0.1, 18.14], [2.13, 2.09, 19.08], [8.11, 4.06, 6.91], [2.03, 6.09, 6.76], [2.03, 6.09, 9.71], [8.11, 4.06, 9.74], [0.0, 4.06, 12.64], [2.03, 6.09, 12.64], [2.02, 6.07, 15.39], [0.01, 4.03, 15.5], [8.09, 4.22, 18.27], [2.02, 6.07, 18.12], [8.11, 8.12, 6.91], [2.03, 10.15, 6.76], [2.03, 10.15, 9.71], [8.11, 8.12, 9.74], [0.0, 8.12, 12.64], [2.03, 10.14, 12.64], [1.99, 10.13, 15.51], [8.08, 8.13, 15.59], [8.08, 8.13, 18.58], [2.07, 10.06, 18.37], [8.11, 12.18, 6.91], [2.03, 14.21, 6.76], [2.03, 14.2, 9.71], [8.11, 12.18, 9.74], [0.0, 12.17, 12.64], [2.03, 14.2, 12.64], [2.02, 14.19, 15.4], [8.1, 12.18, 15.64], [8.08, 12.03, 18.58], [1.81, 14.24, 19.2], [4.05, 0.0, 6.91], [6.08, 2.03, 6.76], [6.08, 2.03, 9.71], [4.05, 0.0, 9.74], [4.06, 0.0, 12.64], [6.09, 2.03, 12.64], [6.09, 2.02, 15.53], [4.03, 16.22, 15.62], [4.07, 16.23, 18.54], [6.26, 1.91, 18.45], [4.05, 4.06, 6.91], [6.08, 6.09, 6.76], [6.08, 6.09, 9.71], [4.05, 4.06, 9.74], [4.06, 4.06, 12.64], [6.09, 6.09, 12.64], [6.09, 6.09, 15.51], [4.07, 4.03, 15.59], [4.24, 4.08, 18.53], [6.07, 6.14, 18.45], [4.05, 8.12, 6.91], [6.08, 10.15, 6.76], [6.08, 10.15, 9.71], [4.05, 8.12, 9.74], [4.06, 8.12, 12.64], [6.09, 10.14, 12.64], [6.09, 10.14, 15.45], [4.07, 8.12, 15.42], [4.06, 7.97, 18.11], [5.82, 10.23, 19.03], [4.05, 12.18, 6.91], [6.08, 14.21, 6.76], [6.08, 14.2, 9.71], [4.05, 12.18, 9.74], [4.06, 12.17, 12.64], [6.09, 14.2, 12.64], [6.08, 14.2, 15.53], [4.05, 12.18, 15.51], [3.77, 12.27, 18.24], [6.06, 14.19, 18.45], [1.3, 14.47, 33.49], [3.81, 15.24, 33.1], [0.73, 0.55, 32.21], [4.46, 12.89, 31.9], [2.01, 14.11, 30.92], [7.69, 15.34, 30.14], [4.97, 14.67, 29.77], [1.7, 0.07, 28.7], [2.82, 13.72, 28.37], [6.89, 15.73, 27.5], [1.22, 14.51, 26.64], [3.95, 15.17, 26.29], [0.71, 0.56, 25.24], [4.49, 12.87, 24.92], [2.06, 14.13, 23.97], [7.72, 15.36, 23.18], [5.04, 14.63, 22.91], [1.69, 0.01, 21.54], [3.07, 13.66, 21.32], [6.72, 15.69, 20.67], [2.92, 1.49, 33.49], [5.43, 2.26, 33.1], [2.36, 3.8, 32.21], [6.08, 16.14, 31.9], [3.63, 1.13, 30.92], [1.2, 2.35, 30.14], [6.59, 1.68, 29.77], [3.32, 3.32, 28.7], [4.44, 0.73, 28.37], [0.4, 2.75, 27.5], [2.85, 1.52, 26.64], [5.57, 2.19, 26.29], [2.32, 3.8, 25.18], [6.09, 16.12, 24.94], [3.58, 1.11, 23.99], [1.12, 2.27, 23.11], [6.49, 1.67, 22.95], [3.19, 3.32, 21.72], [4.43, 0.69, 21.42], [8.04, 2.36, 20.64], [4.55, 4.73, 33.49], [7.06, 5.51, 33.1], [3.98, 7.05, 32.21], [7.7, 3.15, 31.9], [5.26, 4.38, 30.92], [2.82, 5.6, 30.14], [0.1, 4.93, 29.77], [4.94, 6.56, 28.7], [6.06, 3.98, 28.37], [2.02, 5.99, 27.5], [4.47, 4.77, 26.64], [7.2, 5.43, 26.29], [3.95, 7.06, 25.22], [7.71, 3.17, 24.89], [5.25, 4.42, 24.01], [2.85, 5.62, 23.13], [0.06, 4.88, 22.74], [4.97, 6.57, 21.53], [5.87, 3.88, 21.37], [2.05, 6.16, 20.64], [6.17, 7.98, 33.49], [0.56, 8.75, 33.1], [5.6, 10.29, 32.21], [1.21, 6.4, 31.9], [6.88, 7.62, 30.92], [4.44, 8.84, 30.14], [1.72, 8.17, 29.77], [6.57, 9.81, 28.7], [7.69, 7.23, 28.37], [3.64, 9.24, 27.5], [6.09, 8.01, 26.64], [0.7, 8.68, 26.29], [5.59, 10.28, 25.23], [1.21, 6.38, 24.86], [6.88, 7.58, 23.99], [4.48, 8.83, 23.12], [1.72, 8.24, 22.85], [6.68, 9.8, 21.73], [7.75, 7.24, 21.38], [3.59, 9.47, 20.66], [7.79, 11.22, 33.49], [2.19, 12.0, 33.1], [7.23, 13.54, 32.21], [2.83, 9.65, 31.9], [0.39, 10.87, 30.92], [6.07, 12.09, 30.14], [3.35, 11.42, 29.77], [0.07, 13.05, 28.7], [1.2, 10.47, 28.37], [5.27, 12.49, 27.5], [7.72, 11.26, 26.64], [2.33, 11.92, 26.29], [7.22, 13.55, 25.24], [2.86, 9.65, 24.9], [0.41, 10.87, 24.07], [6.14, 12.05, 23.2], [3.38, 11.43, 22.85], [0.18, 13.07, 21.86], [1.18, 10.57, 21.43], [5.52, 12.58, 20.68]], "largest_force_eV_per_A": 0.037}, "notes_on_the_results": {"warnings": ["ErAs has few states at its Fermi level, which its faces, strain or doping can therefore move, and it's calculated without spin–orbit coupling."]}, "run_times": ["structure search with the learned potential PET-MAD and D3 (180 atoms): 472 s on 16 vCPUs (AMD EPYC).", "r²SCAN+rVV10 relaxation of a slab in our DFT code, 7 runs (80 to 180 atoms): 147 to 1,838 s each on 16 vCPUs (AMD EPYC, Intel Xeon).", "r²SCAN+rVV10 single point of a slab in our DFT code, 3 runs (180 atoms): 664 to 970 s each on 60 vCPUs (AMD EPYC, Intel Xeon).", "r²SCAN+rVV10 single point of a slab in our DFT code, 4 runs (80 to 100 atoms): 188 to 722 s each on 16 vCPUs (Intel Xeon)."]}